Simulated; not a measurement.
{"material": "amorphous SiO₂/largely crystalline HfO₂ with an oxide layer of 50% Mg and 50% Rb", "family": "dipole layers between amorphous silica and largely crystalline hafnia", "design": {"dopant": "Rb", "codopant": "Mg", "share": 50}, "added_cations_1e14_per_cm2": {"Mg": 3.63, "Rb": 3.63}, "method": "Learned potentials made this structure. NEP89 quenched the two films, and PET-MAD relaxed them, and then, with every mass set to 25 u, melted the middle of the stack at 5000 K, held it at 3200 K for 4.5 ps, cooled it to 1400 K in 9 ps and then to 100 K, and relaxed it. r²SCAN at 500 eV (PAW, Γ point, dipole correction) then relaxed it for up to 12 steps, towards 0.12 eV/Å. Atoms tagged 0 stayed where the potentials put them, and those tagged 2 moved as one body. The undoped stacks' and crystalline oxides' values were calculated beforehand in the DFT code, with the same PAW files. A threshold shift is the vacuum step of a blank, which is the same stack with a layer of HfO₂, less this stack's.", "check_against_measurements": "This method missed its check: for six elements, differences between mean shifts were 0.32 V off, where 0.25 was allowed and predicting no change gives 0.44. That supports a large change's direction, and not its size. The other quantities are unchecked. No measured shift was compared for Rb.", "limits": "There is no silicon channel, gate metal or fixed charge, and the layer was put at the interface by hand. The potentials have no explicit long-range electrostatics. PET-MAD's energies favour large dipoles more than r²SCAN's do, so it probably exaggerates differences between layers. The slab's free faces can set its gap. The melt's height is fixed by an assumed volume for each oxide, which the added thickness mostly repeats.", "note": "This is one small glass. Its step scatters from glass to glass by 0.6 to 1.2 V, depending on the layer, so only the mean of many is a prediction. A state's shares are as the DFT code divides it among the atoms, and another division would give other shares.", "zero_of_the_shifts": "The blank only adds HfO₂ to HfO₂, which should shift nothing, yet its vacuum step lies 0.26 ± 0.05 V from that of the stack with no layer, for an unknown cause. So the zero of these shifts is unsure by about that much, and those from the blank were mostly more negative than the measured ones.", "threshold_shift_of_all_cells_V": {"mean": -1.329, "standard_error": 0.092, "cells": 126, "mean_from_the_stack_with_no_layer": -1.071}, "r2SCAN": {"vacuum_step_hafnia_less_silica_eV": -0.182, "slab_gap_eV": 3.886, "highest_filled_state_shares": {"O": 0.95, "Si": 0.0, "Hf": 0.05, "Rb": 0.0, "Mg": 0.0}, "lowest_empty_state_shares": {"O": 0.62, "Si": 0.17, "Hf": 0.07, "Rb": 0.09, "Mg": 0.05}, "threshold_shift_V": -0.909, "largest_force_left_eV_per_angstrom": 0.072, "dopants": {"Mg": {"effective_coordination_number": 3.74, "oxygen_bond_angstrom": 1.974, "share_of_its_oxygens_on_Si": 0.36, "share_of_its_oxygens_on_Hf": 0.64}, "Rb": {"effective_coordination_number": 5.35, "oxygen_bond_angstrom": 2.924, "share_of_its_oxygens_on_Si": 0.65, "share_of_its_oxygens_on_Hf": 0.4}}, "Si_O_Si_bridges": 45, "oxygens_on_one_Si": 6, "O_O_bonds": 0}, "structure_from_the_learned_potentials": {"cell_angstrom": [10.5, 10.5, 29.0], "elements": "O O O Si O O Si Si O O O O O O Si O O Si Si O O O Si O O Si Si Si Si O O O Si Si O O O O O O O O O Si O Si O O O O O O Si Si Si O Si O Si O Si O O Si O Si Si O O O O O O O Hf Hf O O O Hf O O O Hf O Hf Hf O O O O Hf O Hf O O Hf O Hf O Hf O O Hf O Hf O O O O O O Hf O O O O Hf Hf Hf O O O O O Hf O Hf O O O Hf Hf Hf O O Hf O Hf O O O O O Rb Mg Rb O O Mg Mg Rb Rb O O O O Mg", "tags": "01010100010011000111100111110000001010000111001100110011100000001111001121211112211112222111111121111222212212222111221122211112121121122122112111111111111111", "positions_angstrom": [[1.491, 1.993, 8.879], [2.182, 4.109, 10.245], [9.067, 2.102, 5.373], [6.988, 0.506, 11.784], [9.126, 8.83, 7.531], [2.58, 5.148, 12.59], [10.117, 4.784, 8.255], [3.852, 3.66, 6.542], [1.049, 8.034, 7.597], [2.953, 6.662, 10.387], [8.272, 7.332, 5.53], [5.706, 0.946, 8.1], [7.417, 2.485, 9.408], [0.268, 10.187, 8.931], [5.2, 6.271, 7.157], [8.322, 10.027, 5.335], [3.523, 3.583, 8.102], [0.487, 1.045, 9.758], [3.158, 5.172, 11.004], [8.849, 6.523, 11.858], [9.63, 9.06, 12.09], [2.605, 4.09, 5.63], [10.39, 8.672, 8.533], [0.767, 0.5, 11.295], [7.784, 5.044, 13.806], [8.689, 3.178, 10.157], [10.08, 0.119, 12.386], [8.81, 4.997, 12.605], [1.323, 4.971, 6.004], [8.034, 4.657, 5.727], [4.728, 7.453, 6.151], [4.507, 6.543, 8.604], [7.152, 0.854, 8.851], [3.943, 8.838, 6.447], [4.578, 8.676, 10.42], [4.949, 4.838, 6.452], [9.615, 4.528, 9.747], [9.481, 3.463, 7.551], [6.614, 1.457, 5.654], [8.233, 0.871, 7.632], [0.058, 4.29, 5.265], [7.269, 10.458, 10.182], [4.614, 4.364, 11.146], [3.823, 7.814, 9.38], [1.112, 4.947, 7.632], [1.286, 8.006, 5.985], [9.722, 1.952, 10.071], [3.862, 2.036, 10.167], [4.82, 10.1, 6.02], [6.773, 6.34, 7.418], [8.319, 3.772, 11.627], [10.128, 7.777, 9.868], [9.26, 3.594, 5.934], [5.319, 1.043, 6.51], [2.769, 2.898, 9.33], [1.555, 6.155, 14.669], [4.669, 2.684, 11.457], [9.29, 6.03, 7.615], [9.034, 8.709, 5.906], [0.013, 8.662, 5.257], [8.076, 6.075, 6.534], [2.578, 8.879, 5.596], [1.52, 6.485, 5.507], [8.101, 0.973, 6.009], [6.395, 9.938, 12.756], [1.173, 5.824, 13.154], [10.022, 7.609, 11.493], [0.878, 7.145, 12.238], [3.565, 8.89, 8.026], [4.25, 2.17, 6.114], [6.107, 1.902, 11.631], [8.562, 0.893, 12.354], [6.818, 5.492, 23.037], [1.998, 7.049, 17.655], [4.106, 5.729, 23.137], [6.314, 5.333, 18.391], [3.855, 9.294, 18.383], [10.486, 2.088, 17.734], [8.097, 2.085, 18.288], [4.222, 1.826, 23.176], [8.13, 0.377, 23.179], [4.801, 3.963, 15.2], [1.174, 9.789, 16.958], [9.238, 6.489, 19.458], [2.901, 1.679, 18.066], [6.887, 7.419, 22.35], [1.324, 3.685, 21.568], [5.184, 7.442, 23.57], [10.404, 3.609, 23.156], [9.78, 5.112, 18.137], [10.341, 4.076, 15.782], [5.811, 8.624, 18.847], [0.055, 0.441, 13.862], [3.052, 5.583, 18.78], [8.263, 1.422, 20.837], [2.549, 2.331, 15.479], [9.48, 9.199, 22.972], [2.14, 4.258, 19.891], [4.023, 3.092, 16.806], [7.127, 4.325, 19.844], [2.025, 8.764, 19.041], [7.946, 8.177, 23.743], [8.233, 6.302, 21.206], [9.096, 5.229, 22.73], [5.613, 2.076, 21.743], [7.215, 0.614, 17.184], [2.636, 2.235, 22.095], [4.816, 5.516, 21.322], [0.918, 10.453, 19.618], [2.252, 5.141, 22.574], [2.9, 0.118, 23.336], [8.405, 9.132, 21.262], [6.308, 3.997, 21.588], [7.869, 2.282, 15.628], [6.132, 0.077, 19.461], [2.318, 7.095, 20.141], [10.179, 6.889, 23.216], [4.095, 9.056, 22.806], [9.83, 8.985, 17.056], [0.726, 5.727, 16.483], [4.553, 3.776, 23.651], [5.414, 0.136, 23.296], [7.941, 3.416, 22.635], [8.608, 10.156, 15.876], [10.369, 7.996, 18.928], [8.955, 3.499, 17.032], [6.306, 9.234, 17.092], [9.307, 1.921, 22.513], [7.409, 7.102, 18.787], [0.128, 0.471, 23.124], [5.388, 1.566, 17.084], [9.582, 1.079, 19.346], [6.75, 0.236, 21.671], [1.52, 1.298, 16.808], [3.119, 9.644, 20.942], [2.799, 7.469, 23.032], [1.609, 0.339, 21.603], [4.836, 6.776, 18.482], [1.216, 6.946, 21.825], [5.72, 8.89, 21.403], [0.223, 2.006, 20.951], [10.449, 5.377, 21.055], [0.758, 8.915, 21.939], [9.854, 7.249, 16.196], [6.958, 7.562, 10.087], [3.232, 3.579, 14.032], [3.786, 7.962, 15.804], [10.411, 4.817, 12.964], [8.708, 10.066, 18.408], [8.804, 1.025, 14.491], [4.448, 0.682, 18.649], [3.475, 10.143, 12.319], [7.525, 7.926, 14.364], [2.452, 4.605, 17.079], [7.256, 4.682, 16.792], [4.652, 4.19, 18.406], [3.815, 2.386, 12.746], [6.747, 3.924, 14.992]]}, "structure_after_r2SCAN": {"cell_angstrom": [10.5, 10.5, 29.0], "elements": "O O O Si O O Si Si O O O O O O Si O O Si Si O O O Si O O Si Si Si Si O O O Si Si O O O O O O O O O Si O Si O O O O O O Si Si Si O Si O Si O Si O O Si O Si Si O O O O O O O Hf Hf O O O Hf O O O Hf O Hf Hf O O O O Hf O Hf O O Hf O Hf O Hf O O Hf O Hf O O O O O O Hf O O O O Hf Hf Hf O O O O O Hf O Hf O O O Hf Hf Hf O O Hf O Hf O O O O O Rb Mg Rb O O Mg Mg Rb Rb O O O O Mg", "tags": "01010100010011000111100111110000001010000111001100110011100000001111001121211112211112222111111121111222212212222111221122211112121121122122112111111111111111", "positions_angstrom": [[1.491, 1.993, 8.879], [2.139, 4.141, 10.224], [9.067, 2.102, 5.373], [6.933, 0.54, 11.775], [9.126, 8.83, 7.531], [2.485, 5.208, 12.586], [10.117, 4.784, 8.255], [3.852, 3.66, 6.542], [1.049, 8.034, 7.597], [2.916, 6.678, 10.354], [8.272, 7.332, 5.53], [5.706, 0.946, 8.1], [7.413, 2.495, 9.412], [0.279, 10.194, 8.912], [5.2, 6.271, 7.157], [8.322, 10.027, 5.335], [3.523, 3.583, 8.102], [0.474, 1.05, 9.755], [3.09, 5.202, 11.017], [8.803, 6.592, 11.815], [9.562, 9.13, 12.081], [2.605, 4.09, 5.63], [10.39, 8.672, 8.533], [0.721, 0.518, 11.293], [7.691, 5.188, 13.747], [8.682, 3.194, 10.174], [10.004, 0.193, 12.384], [8.76, 5.09, 12.594], [1.323, 4.971, 6.004], [8.034, 4.657, 5.727], [4.728, 7.453, 6.151], [4.507, 6.543, 8.604], [7.152, 0.854, 8.851], [3.943, 8.838, 6.447], [4.553, 8.683, 10.419], [4.949, 4.838, 6.452], [9.616, 4.533, 9.744], [9.481, 3.463, 7.551], [6.614, 1.457, 5.654], [8.233, 0.871, 7.632], [0.058, 4.29, 5.265], [7.244, 10.471, 10.182], [4.542, 4.398, 11.184], [3.809, 7.813, 9.376], [1.112, 4.947, 7.632], [1.286, 8.006, 5.985], [9.712, 1.968, 10.049], [3.813, 2.069, 10.207], [4.82, 10.1, 6.02], [6.773, 6.34, 7.418], [8.319, 3.822, 11.633], [10.089, 7.806, 9.859], [9.26, 3.594, 5.934], [5.319, 1.043, 6.51], [2.746, 2.922, 9.336], [1.47, 6.431, 14.63], [4.612, 2.718, 11.501], [9.29, 6.03, 7.615], [9.034, 8.709, 5.906], [0.013, 8.662, 5.257], [8.076, 6.075, 6.534], [2.578, 8.879, 5.596], [1.52, 6.485, 5.507], [8.101, 0.973, 6.009], [6.325, 9.957, 12.713], [1.11, 5.952, 13.159], [9.968, 7.686, 11.485], [0.844, 7.227, 12.174], [3.565, 8.89, 8.026], [4.25, 2.17, 6.114], [6.048, 1.934, 11.618], [8.488, 0.968, 12.321], [6.65, 6.058, 23.023], [1.892, 7.536, 17.647], [3.938, 6.295, 23.123], [6.211, 5.854, 18.335], [3.741, 9.822, 18.403], [10.344, 2.604, 17.783], [7.946, 2.584, 18.269], [4.055, 2.392, 23.162], [7.962, 0.944, 23.165], [4.654, 4.268, 15.152], [1.091, 10.247, 17.006], [9.104, 6.966, 19.454], [2.833, 2.248, 18.224], [6.72, 7.986, 22.336], [1.156, 4.251, 21.554], [5.016, 8.008, 23.556], [10.236, 4.175, 23.142], [9.628, 5.586, 18.115], [10.22, 4.53, 15.775], [5.718, 9.132, 18.815], [-0.021, 0.587, 13.832], [2.947, 6.125, 18.789], [8.083, 1.995, 20.832], [2.404, 2.666, 15.596], [9.312, 9.766, 22.958], [1.989, 4.824, 19.889], [3.892, 3.581, 16.856], [6.991, 4.899, 19.833], [1.913, 9.298, 19.059], [7.778, 8.744, 23.729], [8.065, 6.868, 21.192], [8.928, 5.795, 22.716], [5.445, 2.642, 21.729], [7.103, 1.101, 17.142], [2.469, 2.802, 22.08], [4.648, 6.082, 21.308], [0.781, 11.014, 19.568], [2.084, 5.708, 22.56], [2.733, 0.684, 23.322], [8.237, 9.699, 21.247], [6.14, 4.564, 21.574], [7.79, 2.632, 15.606], [6.049, 0.58, 19.447], [2.205, 7.633, 20.151], [10.011, 7.455, 23.202], [3.928, 9.622, 22.792], [9.741, 9.442, 17.067], [0.64, 6.158, 16.479], [4.385, 4.342, 23.637], [5.246, 0.703, 23.282], [7.773, 3.982, 22.621], [8.507, 10.536, 15.865], [10.241, 8.475, 18.95], [8.836, 3.983, 17.023], [6.154, 9.74, 17.05], [9.139, 2.487, 22.499], [7.321, 7.615, 18.703], [-0.04, 1.038, 23.11], [5.277, 2.065, 17.107], [9.39, 1.581, 19.36], [6.582, 0.802, 21.656], [1.428, 1.756, 17.039], [2.948, 10.205, 20.925], [2.631, 8.036, 23.018], [1.442, 0.906, 21.589], [4.739, 7.301, 18.463], [1.048, 7.513, 21.811], [5.553, 9.456, 21.389], [0.055, 2.557, 20.935], [10.281, 5.922, 21.04], [0.59, 9.482, 21.925], [9.81, 7.718, 16.178], [6.928, 7.606, 10.103], [3.155, 3.671, 14.031], [3.587, 8.673, 15.812], [10.356, 4.931, 12.981], [8.587, 10.56, 18.378], [8.791, 1.351, 14.48], [4.366, 1.2, 18.706], [3.441, 10.161, 12.303], [7.485, 8.089, 14.479], [2.333, 5.074, 17.108], [7.104, 5.122, 16.729], [4.548, 4.73, 18.394], [3.773, 2.419, 12.8], [6.598, 4.203, 14.998]]}, "run_times": ["melt and quench of 2 cells with the learned potential PET-MAD, 64 runs (158 atoms): 4,064 to 5,571 s each on 4 vCPUs (AMD EPYC).", "r²SCAN relaxation, 126 runs (158 atoms): 115 to 1,168 s each on 16 vCPUs (AMD EPYC, Intel Xeon).", "HSE06 single point, 4 runs (158 atoms): 514 to 966 s each on 16 vCPUs (AMD EPYC, Intel Xeon)."]}